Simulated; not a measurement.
{"formula": "Zr4ON", "space_group": "C2/c", "property": "relaxed structure and formation energy", "method": {"name": "r²SCAN", "program": "dft", "known_error": "On compounds other than oxides and halides in our tests, it missed measured formation enthalpies by 0.06 eV per atom and volumes by 1.6% on average. Its competing phases and elements may have used any of our builds. Put on one zero, their energies agreed within 0.13 meV per atom in nine of ten, but about one magnetic run in fifty ended in another state."}, "notes": ["A learned potential took the relaxation's first steps, and DFT finished it. No distortion of lower symmetry was looked for, except any that an order of spins or orbitals brings, so the crystal may be unstable against one.", "The hull is built from a list of measured and predicted phases of these elements, in the same method. Most of those were relaxed by a learned potential and then loosely by DFT, which in a few left the potential's cell as it was.", "In our tests the cohesive energies of 22 transition metals missed by 0.4 eV per atom on average, and a compound carries its elements' errors in proportion.", "The states at the Fermi level are averaged over about 0.1 eV.", "A label such as Zr1 counts that element's sites, in the structure's order.", "The formation energy is relative to ω-Zr (lower in r²SCAN than its usual form), O₂ molecules and N₂ molecules."], "values": {"formation_energy_eV_per_atom": -1.556, "energy_above_hull_meV_per_atom": 127, "cohesive_energy_eV_per_atom": 6.62, "band_gap_eV": 0.0, "states_at_fermi_level_per_eV_per_atom": 0.64, "unenhanced_sommerfeld_coefficient_mJ_per_K2_per_mol_of_atoms": 1.5, "density_g_per_cm3": 6.78, "volume_Å3_per_atom": 16.11, "magnetic_order": "none", "dimensions_of_bonding": 3, "is_polar": false, "nearest_neighbours_Å": {"Zr–N": 2.24, "Zr–O": 2.27}, "neighbours": {"Zr1": "2 N at 2.24 and 2.27 Å, 2 O at 2.27 and 2.31 Å and 12 Zr at 3.11 to 3.34 Å", "Zr2": "1 N at 2.29 Å, 1 O at 2.32 Å (N–Zr–O 91°) and 12 Zr at 3.19 to 3.32 Å", "O": "6 Zr (2 at 2.27, 2 at 2.31 and 2 at 2.32 Å) [OZr₆ octahedron, angles 88 to 95°]", "N": "6 Zr (2 at 2.24, 2 at 2.27 and 2 at 2.29 Å) [NZr₆ octahedron]"}, "lowest_mixture_of_other_formulas": [{"formula": "Zr2N", "space_group": "P4_2/mnm", "share_of_atoms": 0.5, "formation_energy_eV_per_atom": -1.38, "structure_is_from": "the Materials Project"}, {"formula": "Zr2O", "space_group": "P-31m", "share_of_atoms": 0.5, "formation_energy_eV_per_atom": -1.985, "structure_is_from": "OQMD"}], "energy_above_that_mixture_meV_per_atom": 127}, "structure": {"cell": {"a": 6.541, "b": 13.012, "c": 5.589, "beta": 125.64}, "sites": [["Zr", "8f", 0.2409, 0.0591, 0.2425], ["Zr", "8f", 0.2502, 0.1859, 0.7458], ["O", "4e", 0, 0.4413, 0.25], ["N", "4e", 0, 0.9357, 0.25]], "relaxed_in": "r²SCAN", "before_relaxation": {"source": "a calculated one from the Alexandria database", "space_group": "C2/c", "cell": {"a": 6.565, "b": 13.025, "c": 5.634, "beta": 125.49}, "sites": [["Zr", "8f", 0.2412, 0.0589, 0.2423], ["Zr", "8f", 0.2497, 0.1869, 0.7481], ["O", "4e", 0, 0.4397, 0.25], ["N", "4e", 0, 0.9357, 0.25]]}}, "notes_on_the_results": {"notes": ["Through its 2 O and 2 N, Zr1 shares edges with 5 Zr, and corners with 10 Zr (Zr–N/O–Zr 89 to 180°). Through its 1 O and 1 N, Zr2 shares an edge with 1 Zr, and corners with 8 Zr (Zr–N/O–Zr 89 to 179°).", "Another structure of this formula, one from Alexandria in space group I4_1md, lies 106 meV per atom below the crystal. That structure has a formation energy of −1.662 eV per atom and 16.1 Å³ per atom, and is listed with 12 atoms in its primitive cell. On its own mesh of k-points, that structure's gap is zero in r²SCAN.", "No lower state came from starting with parallel or opposed spins."]}, "run_times": {"relaxation_and_ground_state": ["The learned potential PET-MAD, first guess at the structure, which DFT may not use (12 atoms): 14 s on 4 vCPUs (AMD EPYC).", "r²SCAN single point, 4 runs (12 atoms): from 15 s (189 k-points, light settings) to 22 s (48 k-points, spin-polarised) on 4 vCPUs (AMD EPYC), summing to 69 s.", "r²SCAN single point, 9 runs: from 9 s (12 atoms, 189 k-points, spin-polarised, light settings) to 31 s (24 atoms, 96 k-points, spin-polarised, light settings) on 16 vCPUs, summing to 2.6 min.", "r²SCAN relaxation, 2 runs (12 atoms): 18 s (192 k-points, 8 steps) and 23 s (480 k-points, 5 steps) on 16 vCPUs (AMD EPYC).", "r²SCAN single point with band energies (12 atoms, 245 k-points, bands at 340 k-points): 19 s on 16 vCPUs (AMD EPYC).", "Together these used 64 vCPU-minutes."]}}